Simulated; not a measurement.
{"material": "CuZn(110) on TaSi₂(11−21) (C40 structure)", "family": "metal films on silicides and a germanide", "design": {"metal": "CuZn(110)", "substrate": "TaSi2(11-21)"}, "interface": "CuZn(110) on TaSi₂(11−21) (C40 structure)", "metal_structure": "caesium chloride", "model": "A clean film on a clean face, at 0 K. It is strained to a common cell with at least six of its atoms to a layer, and never to a smaller one or a multiple of that, even where the two lattices match, so it usually meets the face at many different sites. The work of adhesion is the work to part them, or twice the metal's surface energy if that is less. The contact angle follows from it by the Young–Dupré equation.", "method": "r²SCAN+rVV10 with PAW at 450 eV, in the DFT code. The learned potential PET-MAD searched for the face's reconstruction and the film's placing, and DFT relaxed the lowest that it found, with the ceramic's lower half held and the film's outer layers rigid. There is no dipole correction. Each material's crystal and surface energy, and an insulator's band edges, were calculated once beforehand, and aren't among this design's timed runs.", "check_against_measurements": {"summary": "No measurement of wetting was found for these crystals, so the values are unchecked. On insulating oxides and halides, the same method's changes were 0.73 J/m² off, against 0.84 for predicting none.", "properties": {}}, "warnings": ["The film is perfectly ordered, and none of its elements is let gather at a face. Its contact angle is only formal."], "work_of_adhesion_J_per_m2": 2.8, "work_to_part_J_per_m2": 2.8, "work_to_part_before_sides_relax_J_per_m2": 3.45, "work_to_part_by_PET_MAD_J_per_m2": 2.42, "given_back_as_sides_relax_J_per_m2": {"film": 0.5, "ceramic": 0.15}, "contact_angle_degrees": 43, "metal_surface_energy_J_per_m2": 1.61, "ceramic_surface_energy_mean_of_both_faces_J_per_m2": 2.35, "first_layer_above_highest_ceramic_atom_angstrom": 1.82, "first_layer_to_nearest_ceramic_atom": {"Cu–Si": {"least_angstrom": 2.25, "mean_angstrom": 2.4, "film_atoms": 10, "film_atoms_near_the_least": 9, "near_means_within_angstrom": 0.35}, "Cu–Ta": {"least_angstrom": 2.68, "mean_angstrom": 3.05, "film_atoms": 10, "film_atoms_near_the_least": 7, "near_means_within_angstrom": 0.35}, "Zn–Si": {"least_angstrom": 2.43, "mean_angstrom": 2.9, "film_atoms": 10, "film_atoms_near_the_least": 7, "near_means_within_angstrom": 0.35}, "Zn–Ta": {"least_angstrom": 2.62, "mean_angstrom": 2.91, "film_atoms": 10, "film_atoms_near_the_least": 6, "near_means_within_angstrom": 0.35}}, "in_the_top_angstrom_of_a_cell_of_the_bare_face": "6 Si and 3 Ta", "area_angstrom2": 115.2, "film_principal_strains": [-0.0068, -0.0292], "angle_as_laid_between_film_shortest_in_plane_bond_and_face_shortest_repeat_degrees": 25.8, "k_mesh": [3, 2, 1], "crystals": ["TaSi₂ is indexed in P6422, with a = 4.767 Å, c = 6.556 Å, as DFT relaxed it. It started from the Crystallography Open Database's entry 1532207, which PET-MAD relaxed first.", "CuZn is indexed in Pm-3m, with a = 2.906 Å, as DFT relaxed it. It started from the Crystallography Open Database's entry 9008814, which PET-MAD relaxed first."], "structure_relaxed_by_PET_MAD": {"cell_angstrom": [[8.105, 0.0, 0.0], [-0.304, 14.21, 0.0], [0.0, 0.0, 26.805]], "elements": ["Si", "Si", "Ta", "Ta", "Si", "Si", "Ta", "Ta", "Si", "Si", "Si", "Si", "Si", "Si", "Ta", "Ta", "Si", "Si", "Si", "Si", "Ta", "Ta", "Si", "Si", "Ta", "Ta", "Si", "Si", "Si", "Si", "Si", "Si", "Ta", "Ta", "Si", "Si", "Si", "Si", "Ta", "Ta", "Si", "Si", "Ta", "Ta", "Si", "Si", "Si", "Si", "Si", "Si", "Ta", "Ta", "Si", "Si", "Si", "Si", "Ta", "Ta", "Si", "Si", "Ta", "Ta", "Si", "Si", "Si", "Si", "Si", "Si", "Ta", "Ta", "Si", "Si", "Zn", "Zn", "Zn", "Zn", "Zn", "Zn", "Zn", "Zn", "Zn", "Zn", "Cu", "Cu", "Cu", "Cu", "Cu", "Cu", "Cu", "Cu", "Cu", "Cu", "Zn", "Zn", "Zn", "Zn", "Zn", "Zn", "Zn", "Zn", "Zn", "Zn", "Cu", "Cu", "Cu", "Cu", "Cu", "Cu", "Cu", "Cu", "Cu", "Cu", "Zn", "Zn", "Zn", "Zn", "Zn", "Zn", "Zn", "Zn", "Zn", "Zn", "Cu", "Cu", "Cu", "Cu", "Cu", "Cu", "Cu", "Cu", "Cu", "Cu", "Zn", "Zn", "Zn", "Zn", "Zn", "Zn", "Zn", "Zn", "Zn", "Zn", "Cu", "Cu", "Cu", "Cu", "Cu", "Cu", "Cu", "Cu", "Cu", "Cu"], "positions_angstrom": [[6.675, 4.74, 5.5], [2.47, 11.846, 5.5], [0.03, 2.428, 5.718], [3.931, 9.533, 5.718], [1.453, 0.162, 5.658], [5.353, 7.267, 5.658], [1.06, 5.326, 5.982], [4.961, 12.43, 5.982], [3.996, 0.518, 5.812], [7.897, 7.623, 5.812], [2.499, 3.129, 5.872], [6.399, 10.234, 5.872], [5.675, 2.537, 6.167], [1.47, 9.642, 6.167], [4.274, 4.926, 6.389], [0.069, 12.031, 6.389], [7.098, 0.098, 6.205], [2.894, 7.203, 6.205], [1.434, 1.582, 7.733], [5.334, 8.687, 7.733], [6.715, 6.362, 7.795], [2.51, 13.466, 7.795], [-0.016, 4.035, 7.862], [3.884, 11.14, 7.862], [3.928, 2.273, 8.046], [7.829, 9.378, 8.046], [1.133, 6.946, 8.087], [5.033, 14.051, 8.087], [2.431, 4.708, 8.165], [6.332, 11.813, 8.165], [4.202, 6.522, 8.469], [-0.003, 13.627, 8.469], [7.039, 1.767, 8.523], [2.834, 8.872, 8.523], [5.671, 4.117, 8.577], [1.466, 11.222, 8.577], [-0.011, 5.566, 9.958], [3.922, 12.679, 9.951], [1.388, 3.207, 10.014], [5.314, 10.318, 10.032], [2.819, 0.895, 10.014], [6.722, 7.998, 10.034], [2.46, 6.244, 10.456], [6.381, 13.35, 10.41], [3.891, 3.819, 10.378], [7.835, 10.935, 10.381], [5.237, 1.574, 10.339], [1.054, 8.668, 10.381], [6.999, 3.375, 10.68], [2.8, 10.489, 10.704], [5.615, 5.718, 10.792], [1.456, 12.839, 10.757], [0.376, 0.948, 10.805], [4.249, 8.075, 10.817], [2.83, 2.336, 12.111], [6.771, 9.493, 12.098], [4.215, 0.122, 12.209], [-0.01, 7.174, 12.206], [1.326, 4.822, 12.258], [5.285, 12.005, 12.29], [5.274, 3.09, 12.548], [1.113, 10.2, 12.667], [3.833, 5.438, 12.726], [-0.314, 12.608, 12.607], [6.656, 0.789, 12.562], [2.452, 7.801, 12.797], [1.654, 0.309, 13.013], [5.543, 7.361, 12.862], [0.325, 2.588, 12.856], [4.259, 9.715, 12.904], [7.06, 4.859, 13.041], [2.907, 12.1, 12.918], [8.864, 4.531, 15.083], [12.997, 4.477, 15.039], [8.896, 7.418, 14.982], [12.882, 7.574, 15.188], [8.659, 10.134, 15.315], [13.046, 10.192, 15.399], [8.65, 12.737, 15.016], [13.091, 12.954, 14.873], [9.148, 16.05, 15.182], [12.5, 15.862, 14.838], [10.88, 3.711, 14.004], [6.871, 3.003, 15.034], [10.951, 6.057, 14.943], [6.822, 6.198, 14.944], [10.826, 8.884, 15.028], [6.866, 8.718, 14.384], [10.818, 11.385, 15.089], [6.722, 11.133, 14.007], [10.838, 14.005, 14.886], [7.01, 14.679, 14.835], [11.055, 4.429, 16.957], [6.98, 4.546, 17.072], [10.992, 7.347, 17.11], [6.933, 7.405, 17.095], [10.939, 10.178, 17.222], [6.862, 10.204, 17.115], [10.869, 13.018, 17.146], [6.812, 13.01, 16.935], [10.819, 15.859, 17.079], [6.782, 15.822, 17.13], [9.016, 3.11, 17.259], [13.164, 3.02, 17.133], [9.002, 5.938, 17.125], [13.038, 5.924, 17.089], [8.969, 8.725, 17.245], [12.986, 8.752, 17.348], [8.88, 11.627, 17.256], [12.908, 11.702, 17.238], [8.822, 14.396, 17.047], [12.861, 14.45, 16.986], [9.015, 4.503, 19.25], [13.068, 4.503, 19.25], [8.954, 7.345, 19.25], [13.007, 7.345, 19.25], [8.893, 10.187, 19.25], [12.946, 10.187, 19.25], [8.832, 13.029, 19.25], [12.885, 13.029, 19.25], [8.772, 15.871, 19.25], [12.824, 15.871, 19.25], [11.072, 3.082, 19.25], [7.019, 3.082, 19.25], [11.011, 5.924, 19.25], [6.958, 5.924, 19.25], [10.95, 8.766, 19.25], [6.897, 8.766, 19.25], [10.889, 11.608, 19.25], [6.836, 11.608, 19.25], [10.828, 14.45, 19.25], [6.776, 14.45, 19.25], [11.041, 4.503, 21.304], [6.988, 4.503, 21.304], [10.98, 7.345, 21.304], [6.928, 7.345, 21.304], [10.92, 10.187, 21.304], [6.867, 10.187, 21.304], [10.859, 13.029, 21.304], [6.806, 13.029, 21.304], [10.798, 15.871, 21.304], [6.745, 15.871, 21.304], [9.045, 3.082, 21.305], [13.098, 3.082, 21.305], [8.984, 5.924, 21.305], [13.037, 5.924, 21.305], [8.924, 8.766, 21.305], [12.976, 8.766, 21.305], [8.863, 11.608, 21.305], [12.915, 11.608, 21.305], [8.802, 14.45, 21.305], [12.855, 14.45, 21.305]]}, "structure_relaxed_by_DFT": {"cell_angstrom": [[8.105, 0.0, 0.0], [-0.304, 14.21, 0.0], [0.0, 0.0, 26.805]], "elements": ["Si", "Si", "Ta", "Ta", "Si", "Si", "Ta", "Ta", "Si", "Si", "Si", "Si", "Si", "Si", "Ta", "Ta", "Si", "Si", "Si", "Si", "Ta", "Ta", "Si", "Si", "Ta", "Ta", "Si", "Si", "Si", "Si", "Si", "Si", "Ta", "Ta", "Si", "Si", "Si", "Si", "Ta", "Ta", "Si", "Si", "Ta", "Ta", "Si", "Si", "Si", "Si", "Si", "Si", "Ta", "Ta", "Si", "Si", "Si", "Si", "Ta", "Ta", "Si", "Si", "Ta", "Ta", "Si", "Si", "Si", "Si", "Si", "Si", "Ta", "Ta", "Si", "Si", "Zn", "Zn", "Zn", "Zn", "Zn", "Zn", "Zn", "Zn", "Zn", "Zn", "Cu", "Cu", "Cu", "Cu", "Cu", "Cu", "Cu", "Cu", "Cu", "Cu", "Zn", "Zn", "Zn", "Zn", "Zn", "Zn", "Zn", "Zn", "Zn", "Zn", "Cu", "Cu", "Cu", "Cu", "Cu", "Cu", "Cu", "Cu", "Cu", "Cu", "Zn", "Zn", "Zn", "Zn", "Zn", "Zn", "Zn", "Zn", "Zn", "Zn", "Cu", "Cu", "Cu", "Cu", "Cu", "Cu", "Cu", "Cu", "Cu", "Cu", "Zn", "Zn", "Zn", "Zn", "Zn", "Zn", "Zn", "Zn", "Zn", "Zn", "Cu", "Cu", "Cu", "Cu", "Cu", "Cu", "Cu", "Cu", "Cu", "Cu"], "positions_angstrom": [[6.675, 4.74, 5.5], [2.47, 11.846, 5.5], [0.03, 2.428, 5.718], [3.931, 9.533, 5.718], [1.453, 0.162, 5.658], [5.353, 7.267, 5.658], [1.06, 5.326, 5.982], [4.961, 12.43, 5.982], [3.996, 0.518, 5.812], [7.897, 7.623, 5.812], [2.499, 3.129, 5.872], [6.399, 10.234, 5.872], [5.675, 2.537, 6.167], [1.47, 9.642, 6.167], [4.274, 4.926, 6.389], [0.069, 12.031, 6.389], [7.098, 0.098, 6.205], [2.894, 7.203, 6.205], [1.434, 1.582, 7.733], [5.334, 8.687, 7.733], [6.715, 6.362, 7.795], [2.51, 13.466, 7.795], [-0.016, 4.035, 7.862], [3.884, 11.14, 7.862], [3.928, 2.273, 8.046], [7.829, 9.378, 8.046], [1.133, 6.946, 8.087], [5.033, 14.051, 8.087], [2.431, 4.708, 8.165], [6.332, 11.813, 8.165], [4.202, 6.522, 8.469], [-0.003, 13.627, 8.469], [7.039, 1.767, 8.523], [2.834, 8.872, 8.523], [5.671, 4.117, 8.577], [1.466, 11.222, 8.577], [-0.012, 5.573, 9.982], [3.91, 12.682, 9.975], [1.396, 3.22, 10.031], [5.321, 10.334, 10.043], [2.823, 0.881, 10.036], [6.728, 7.992, 10.042], [2.461, 6.235, 10.464], [6.375, 13.342, 10.441], [3.902, 3.813, 10.388], [7.839, 10.932, 10.417], [5.237, 1.577, 10.372], [1.058, 8.67, 10.425], [7.0, 3.381, 10.676], [2.808, 10.483, 10.714], [5.614, 5.719, 10.798], [1.443, 12.833, 10.806], [0.357, 0.96, 10.815], [4.252, 8.085, 10.828], [2.845, 2.351, 12.144], [6.763, 9.49, 12.138], [4.207, 0.108, 12.224], [-0.015, 7.162, 12.215], [1.358, 4.837, 12.29], [5.294, 11.99, 12.335], [5.305, 3.119, 12.561], [1.142, 10.207, 12.683], [3.838, 5.494, 12.715], [-0.355, 12.722, 12.676], [6.629, 0.781, 12.647], [2.449, 7.766, 12.857], [1.676, 0.36, 13.044], [5.577, 7.374, 12.859], [0.332, 2.609, 12.85], [4.242, 9.716, 12.904], [7.069, 4.876, 13.072], [2.895, 12.106, 12.946], [8.891, 4.536, 15.085], [13.062, 4.506, 15.024], [8.914, 7.423, 14.966], [12.908, 7.555, 15.158], [8.71, 10.109, 15.322], [13.066, 10.202, 15.378], [8.772, 12.608, 15.031], [13.204, 13.116, 14.806], [9.278, 16.155, 15.185], [12.481, 15.901, 14.836], [10.938, 3.772, 13.986], [6.909, 2.962, 15.024], [10.967, 6.086, 14.911], [6.857, 6.191, 14.956], [10.855, 8.877, 15.048], [6.882, 8.724, 14.425], [10.896, 11.387, 15.076], [6.768, 11.144, 14.026], [10.868, 14.02, 14.903], [7.413, 14.573, 14.687], [11.061, 4.421, 16.909], [6.986, 4.553, 17.053], [11.002, 7.326, 17.086], [6.94, 7.416, 17.076], [10.96, 10.2, 17.201], [6.861, 10.202, 17.076], [10.862, 12.989, 17.13], [6.838, 13.067, 16.896], [10.838, 15.865, 17.099], [6.796, 15.757, 17.031], [8.994, 3.105, 17.248], [13.204, 3.012, 17.082], [9.001, 5.941, 17.102], [13.044, 5.921, 17.061], [8.997, 8.709, 17.218], [12.974, 8.743, 17.306], [8.863, 11.611, 17.259], [12.941, 11.748, 17.165], [8.867, 14.404, 16.976], [12.831, 14.443, 16.98], [9.02, 4.504, 19.203], [13.072, 4.504, 19.203], [8.959, 7.346, 19.203], [13.012, 7.346, 19.203], [8.898, 10.188, 19.203], [12.951, 10.188, 19.203], [8.837, 13.03, 19.203], [12.89, 13.03, 19.203], [8.776, 15.872, 19.203], [12.829, 15.872, 19.203], [11.077, 3.083, 19.203], [7.024, 3.083, 19.203], [11.016, 5.925, 19.203], [6.963, 5.925, 19.203], [10.955, 8.767, 19.203], [6.902, 8.767, 19.203], [10.894, 11.609, 19.203], [6.841, 11.609, 19.203], [10.833, 14.451, 19.203], [6.781, 14.451, 19.203], [11.046, 4.504, 21.258], [6.994, 4.504, 21.258], [10.985, 7.346, 21.258], [6.933, 7.346, 21.258], [10.924, 10.188, 21.258], [6.872, 10.188, 21.258], [10.864, 13.03, 21.258], [6.811, 13.03, 21.258], [10.803, 15.872, 21.258], [6.75, 15.872, 21.258], [9.05, 3.083, 21.258], [13.103, 3.083, 21.258], [8.989, 5.925, 21.258], [13.042, 5.925, 21.258], [8.929, 8.767, 21.258], [12.981, 8.767, 21.258], [8.868, 11.609, 21.258], [12.92, 11.609, 21.258], [8.807, 14.451, 21.258], [12.86, 14.451, 21.258]]}, "run_times": ["search of a film's placings with PET-MAD (152 atoms): 114 s on 16 vCPUs (Intel Xeon).", "r²SCAN+rVV10 relaxation of a slab, 5 runs (72 to 152 atoms): 53 to 1,277 s each on 16 vCPUs (AMD EPYC)."]}